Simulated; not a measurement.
{"formula": "C10H6N2O4S", "space_group": "P-1", "property": "refractive index and optical absorption", "method": {"name": "r²SCAN+rVV10 by independent particles, moved to HSE06's gap, without excitons, local fields, phonons or spin–orbit coupling", "program": "dft", "known_error": "In our tests on three crystals of molecules or rare-gas atoms the refractive index was 6 to 9% too high, partly because their relaxed cells are denser than the measured ones."}, "notes": ["Local fields, which are strong in a molecule or a molecular ion, would lower the index most along its bonds, and can halve the birefringence, though they hardly changed a carbonate's.", "The onsets rest on HSE06's gap, which is too narrow in such crystals, and leave out excitons, which lower a real edge and so take back much of that error, or reverse it. In our two tests, that gap lay 0.3 and 0.4 eV above the measured edge of absorption.", "Coordinates of k are in the reciprocal axes of the conventional cell."], "caution": "The crystal's structure or ground state is in some doubt; see the notes after the results.", "values": {"refractive_index_at_long_wavelengths": 1.98, "electronic_permittivity": 3.93, "refractive_index_at_589_nm": 2.14, "refractive_index_at_589_nm_by_polarisation": {"at 48° from a": 1.56, "at 51° from c": 2.12, "at 39° from b": 2.6}, "birefringence_at_long_wavelengths": 0.796, "birefringence_at_589_nm": 1.041, "abbe_number": null, "onset_of_direct_absorption_at_1_per_μm_eV": 2.52, "onset_above_band_gap_eV": 0.06, "onset_of_direct_absorption_at_10_per_μm_eV": 3.03, "direct_absorption_at_589_nm_per_μm": 0, "efficiency_of_an_ideal_solar_cell_0.5_μm_thick_by_direct_absorption_percent": 10.7}, "structure": {"cell": {"a": 4.792, "b": 10.806, "c": 10.6, "alpha": 116.05, "beta": 101.46, "gamma": 93.84}, "sites": [["C", "2i", 0.0111, 0.1732, 0.3648], ["C", "2i", 0.0184, 0.0781, 0.8185], ["C", "2i", 0.0891, 0.0702, 0.2458], ["C", "2i", 0.1116, 0.3143, 0.4153], ["C", "2i", 0.1982, 0.1493, 0.7805], ["C", "2i", 0.2791, 0.1133, 0.1822], ["C", "2i", 0.293, 0.3571, 0.3494], ["C", "2i", 0.3007, 0.3015, 0.8749], ["C", "2i", 0.378, 0.2547, 0.2358], ["C", "2i", 0.4344, 0.7388, 0.2988], ["H", "2i", 0.0488, 0.8561, 0.0847], ["H", "2i", 0.0466, 0.3909, 0.507], ["H", "2i", 0.1317, 0.8543, 0.5808], ["H", "2i", 0.349, 0.0369, 0.0925], ["H", "2i", 0.3658, 0.4663, 0.3828], ["H", "2i", 0.3863, 0.546, 0.1128], ["O", "2i", 0.2174, 0.3728, 0.9821], ["O", "2i", 0.2685, 0.7117, 0.359], ["O", "2i", 0.3118, 0.5777, 0.7723], ["O", "2i", 0.3499, 0.7933, 0.9316], ["N", "2i", 0.4145, 0.702, 0.8273], ["N", "2i", 0.4932, 0.6485, 0.1721], ["S", "2i", 0.3554, 0.0909, 0.6345]], "relaxed_in": "r²SCAN+rVV10", "starting_structure": "a measured one from the Crystallography Open Database"}, "ground_state": {"method": "r²SCAN+rVV10", "program": "dft", "energy_above_hull_meV_per_atom": 351, "magnetic_order": "none"}, "notes_on_the_results": {"notes": ["Every transition is moved up by 0.74 eV, which makes the least direct gap 2.50 eV, as in HSE06. The band gap in HSE06 is 2.45 eV, and without phonons nothing is absorbed between the two.", "The transition across r²SCAN+rVV10's least direct gap, at the zone-boundary point k = (0.5, 0, −0.5), is forbidden or nearly so: its Kane energy 2|p|²/m is under 0.01 eV. The first transition at that point whose mean Kane energy is 1 eV or more lies 0.66 eV higher.", "Some polarisation reaches 1 per μm at 2.50 eV, and at 3.01 eV all of them do, a spread of 0.51 eV. The first polarisation lies at 58° from b and the last at 36° from a, 72° apart.", "Up to 9 eV, the mean ε₂, smoothed by 0.1 eV, has peaks of 3.3 at 3.2 eV, 5.1 at 3.7 eV, 3.1 at 5.2 eV and 3.0 at 6.8 eV.", "The mean index rises by 0.2254 from 656 to 486 nm, for an Abbe number of 5.0, which doesn't count, since the crystal absorbs at or near those wavelengths.", "Sunlight (AM1.5G) offers 6.8 mA/cm² above the band gap of 2.45 eV, of which a film 500 nm thick on a mirror, with no reflection at its front, absorbs 5.4. With only the radiative loss of a perfect absorber with that gap, a film's efficiency would be 10.7%.", "The remaining notes are on the crystal's structure and ground state.", "Its volume ends 6% smaller than in the measured structure from which it began. The calculation leaves out thermal and zero-point expansion.", "In our tests on crystals of molecules, so narrow a gap in r²SCAN+rVV10 was typically 25 to 40% narrower than HSE06's, which may itself be too narrow."]}, "run_times": {"this_property": ["HSE06 single point with band energies (46 atoms, 24 k-points, bands at 4 k-points): 29 s on 32 vCPUs (AMD EPYC).", "r²SCAN+rVV10 single point with independent-particle optics (46 atoms, 48 k-points, 200 bands, k·p interpolation between the k-points): 43 s on 16 vCPUs (AMD EPYC).", "r²SCAN+rVV10 single point with independent-particle optics (46 atoms, 48 k-points, 1 k-point for the optics, 61 empty bands): 28 s on 16 vCPUs (AMD EPYC).", "Together these used 34 vCPU-minutes."]}}